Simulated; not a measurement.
{"formula": "Bi2O3", "space_group": "P2_1/c", "property": "point defect", "of": {"defect": "interstitial Li"}, "method": {"name": "HSE06 supercell at one k-point, with the atoms held where r²SCAN left them after a search in PBEsol, and corrected for its size", "program": "VASP 6.6.1, with our DFT code for the band gap and the permittivities, and pydefect 0.10.1 for the correction", "known_error": "This sort of defect wasn't checked systematically, but donors' levels deeper than 0.1 eV were 0.3 eV from measured ones on average, and anion vacancies' 0.5 eV."}, "notes": ["Charges from +1 to −1 were calculated, in a supercell of 60 atoms whose images lie 10.1 Å apart. There, at one mean-value k-point, away from Γ, VASP relaxed eight defect structures with PBEsol, and then, with r²SCAN, the best at each charge that the defect held. A relaxation stops, often at its first step in the second functional, once it is predicted to gain under 4 meV more in the first or 8 meV in the second, and that gain is counted. One that runs out of steps may have up to 50 meV left. The size correction (after Kumagai and Oba) uses a static permittivity of 22 to 42 by axis.", "The study in r²SCAN has these doubts. A charge more negative than 0 would be unusual for this defect, and isn't counted. Its last electrons may be trapped on the host's atoms beside it. Whether a charge more negative than +1 is stable isn't known, since that turns on an energy that this method can't give. The hybrid ran only on its structures, so a level beside a charge of −1 isn't settled here either.", "Only its likeliest places were calculated, so a lower one may have been missed. Only the nearest neighbours are listed, so longer bonds may be left out.", "In such a compound of Bi, HSE06's gap may be too wide as well as too narrow, and the levels' depths err with it.", "The remaining notes are on the crystal's structure and ground state.", "With spin–orbit coupling a gap in r²SCAN is usually too narrow, so it needn't be nearer the real one than the gap without."], "caution": "Some of these results are doubtful; see the notes after them.", "values": {"host_band_gap_eV": 3.37, "stable_charges": [1], "further_charges_may_be_stable": true, "transition_levels": []}, "structure": {"cell": {"a": 5.869, "b": 8.224, "c": 7.514, "beta": 112.92}, "sites": [["Bi", "4e", 0.0239, 0.1822, 0.3624], ["Bi", "4e", 0.4588, 0.5418, 0.723], ["O", "4e", 0.2321, 0.5287, 0.991], ["O", "4e", 0.265, 0.5478, 0.373], ["O", "4e", 0.2771, 0.1964, 0.2086]], "relaxed_in": "r²SCAN", "starting_structure": "a measured one from the Crystallography Open Database"}, "ground_state": {"method": "r²SCAN", "program": "our DFT code", "energy_above_hull_meV_per_atom": 0, "magnetic_order": "none"}, "notes_on_the_results": {"notes": ["VASP then ran HSE06 on four of the defect's structures and on the perfect cell, with the atoms held. Those are the states that were stable in r²SCAN or might become so, and the hybrid hasn't tested any other charge. The valence-band top is the perfect cell's highest level, moved by r²SCAN's step from its k-point to the true top, and the gap of 3.4 eV is HSE06's by our DFT code. These values leave out spin–orbit coupling, which narrows the ground state's gap by 0.28 eV.", "As the Fermi level rises through the gap, the defect's charge seems to go from +1 to −1. (+1/−1) isn't settled, and came out 2.82 eV above the valence-band top and 0.55 eV below the conduction-band bottom. It takes more than one electron at once (negative U), and there the charge 0 lies 0.45 eV higher.", "Counting from the valence-band top, the study from r²SCAN's energies, in the same gap, has (+1/−1) at 2.73 eV. Not all of that study's levels are settled.", "At a charge of +1, it has 3 O at 1.88 to 1.94 Å. At a charge of −1, it has 3 O at 1.86 to 1.91 Å, and one O atom has moved 1.3 Å off its site.", "At a charge of −1 at least one starting structure didn't settle, or rearranged the whole cell, and is left out.", "The remaining notes are on the crystal's structure and ground state.", "Without spin–orbit coupling, a wide gap in r²SCAN of an oxide of Bi is typically within about 10% of the measured edge of absorption."]}, "run_times": {"this_property": ["Our DFT code, r²SCAN single point (20 atoms, 36 k-points): 8 s on 4 vCPUs (Intel Xeon).", "Our DFT code, HSE06 single point with band energies (20 atoms, 36 k-points, bands at 4 k-points): 87 s on 16 vCPUs (AMD EPYC).", "Our DFT code, r²SCAN single point with band energies (20 atoms, 60 k-points, bands at 4 k-points): 14 s on 4 vCPUs (Intel Xeon).", "Our DFT code, r²SCAN DFPT Γ-point phonons, permittivity and Born charges with their ground state (20 atoms, 48 k-points, 48-point k-mesh for the density and further k-points of its own for the field's response): 55 s on 16 vCPUs (AMD EPYC).", "pydefect, finite-size charge corrections, 19 runs: 2 to 4 s each on 4 vCPUs (AMD EPYC), summing to 49 s.", "Its runs, timed or not, include those on the perfect crystal, and the semilocal search for the defect's structures."]}}